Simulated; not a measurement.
{"formula": "MnIr2Zn", "space_group": "Fm-3m", "property": "optical response and colour of a metal", "method": {"name": "r²SCAN", "program": "dft", "known_error": "In our tests on 21 metals, its reflectance near 633 nm missed the measured one by 4 percentage points in the median, but by 19 to 28 in copper, TiN and AuAl₂, and in an earlier test by 38 in VN."}, "notes": ["The spectrum is that of independent particles, without local fields or spin–orbit coupling. The free electrons' damping isn't calculated, but taken as 0.1 eV. The transitions between bands are smeared by 0.1 eV, and their lifetimes, which would smooth peaks and dips, are left out.", "A reflectance is a flat surface's at normal incidence, and the colour is that of its mirror reflection in daylight. They and ε are means over polarisations. The film is free-standing and has that mean ε, and the sunlight is AM1.5G. The sphere is far smaller than the wavelength, and a value for a range is a mean over photon energy.", "These are the figures of the magnetic order that is given, and can change much with that order. The plasma energy and colour can be far off if the moments are false. Its magnetic order, with its orbitals, has less symmetry than the structure, and so adds to any difference between polarisations. Domains, or warmth, would average that part out.", "The lowest plasmon is taken as the first energy at which ε₁ rises through zero with an ε₂ under 2, or under 5 if that zero is sharp. The strongest peak of energy loss can lie far higher. Over 8 eV ε₁ often grazes zero, so the plasmon can be many eV wide, and another zero could have counted. Its energy hasn't been tested against measurement.", "The remaining notes are on the crystal's structure and ground state.", "r²SCAN can give a metal moments that are too large, or that the real one lacks, and can choose the wrong order."], "structure": {"cell": {"a": 6.011}, "sites": [["Mn", "4a", 0, 0, 0], ["Ir", "8c", 0.25, 0.25, 0.25], ["Zn", "4b", 0.5, 0.5, 0.5]], "relaxed_in": "r²SCAN", "starting_structure": "a calculated one from the Materials Project"}, "values": {"unscreened_plasma_energy_of_free_electrons_eV": 4.2, "polarisation_of_plasmon_and_onset": "in the direction in which the crystal conducts best", "lowest_plasmon_eV": 20.87, "interband_onset_eV": null, "reflectance_percent": {"450 nm": 56, "550 nm": 55, "633 nm": 57, "650 nm": 58}, "permittivity_at_633_nm": {"ε1": 3.0, "ε2": 28}, "interband_ε2": {"0.5 eV": 30, "0.75 eV": 28, "1 eV": 39, "1.25 eV": 32, "1.5 eV": 34, "2 eV": 27, "3 eV": 20, "5 eV": 7.8}, "colour_CIELAB": {"L*": 80, "a*": 1, "b*": 0, "C*": 1}, "sunlight_absorbed_by_an_opaque_piece_percent": 41, "daylight_through_a_10_nm_film_percent": 17, "width_of_hyperbolic_range_eV": null, "absorption_of_a_small_sphere_in_water_um2_per_um3": {"400 to 700 nm": 11, "700 to 1350 nm": 3.7}, "mean_interband_ε2_from_800_to_2500_nm": 33}, "ground_state": {"method": "r²SCAN", "program": "dft", "energy_above_hull_meV_per_atom": 15, "magnetic_order": "antiferromagnetic"}, "notes_on_the_results": {"notes": ["The free electrons' plasma energy is 4.20 eV (4.7 at 45° from c, 4.7 at 35° from a and 3.0 at 55° from b). The plasmon is given for light polarised in the direction in which the crystal conducts best. That polarisation's ε₁ first rises through zero at 0.78 eV, but with an ε₂ of 33 that is too damped to count as a plasmon. The lowest zero that is sharp, or has little loss, is the plasmon at 20.87 eV.", "Up to 8 eV, the mean ε₂ of the transitions between bands has a local peak of 38 at 1.0 eV. For light polarised in the direction in which the crystal conducts best, the ε₂ of the transitions between bands is already over 1 at 0.3 eV, the lowest energy that is looked at, so no onset is given. A clear window, in which it stays under 1 just above the plasmon, is looked for only where the plasmon lies under 5 eV.", "The absorption of a small sphere of it in water has no strong, clear peak between 0.5 and 5 eV, but rises to 67 μm² per μm³ by 5 eV. The sphere's plasmon needs ε₁ near −3.5 and a small ε₂.", "From 2.98 eV to 3.36 eV, ε₁ is negative for one polarisation and positive for another, and that is the widest of several such stretches. But to count as hyperbolic it has to be larger in size than ε₂ in both, and no such range is 0.05 eV wide. Within that stretch it comes nearest at 3.24 eV, where ε is −3.7 + 19i at 45° from c and 3.2 + 21i at 55° from b.", "The order of its spins splits polarisations that the structure makes alike, so its contrast between polarisations and any hyperbolic range may owe something to that order, and aren't given as values."]}, "run_times": {"this_property": ["r²SCAN single point with independent-particle optics (8 atoms, 864 k-points, 128 bands, k·p interpolation between the k-points, spin-polarised): 3.0 min on 4 vCPUs (AMD EPYC)."]}}